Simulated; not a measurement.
{"formula": "Hf2TaNb5", "space_group": "I4/mmm", "property": "electric field gradients and quadrupole couplings", "method": {"name": "r²SCAN", "program": "dft", "known_error": "In our tests on 74 crystals, 83 quadrupole couplings of various elements lay typically 10% from the measured ones, and within 25% four times in five, though small ones can be far off."}, "notes": ["The gradients are for atoms at rest. Vzz is the tensor's principal value of largest size. A coupling is the size of eQVzz/h, for the isotope's tabulated quadrupole moment Q (Stone, IAEA, INDC(NDS)-0833, 2021). A site's number counts its element's sites in the structure's order.", "Spin–orbit coupling is left out, which can move the gradients at and beside Hf and Ta. In our tests it moved some heavy elements' by next to nothing, and Bi's in Bi₂Se₃ by over half."], "caution": "Some of these results are doubtful; see the notes after them.", "values": {"sites": {"Hf": {"Vzz_1e21_V_per_m2": -2.49, "asymmetry": 0.0, "isotope": "177Hf", "quadrupole_coupling_size_MHz": 203, "highest_NQR_line_MHz": 43.4}, "Ta": {"Vzz_1e21_V_per_m2": 7.87, "asymmetry": 0.0, "isotope": "181Ta", "quadrupole_coupling_size_MHz": 603, "highest_NQR_line_MHz": 129}, "Nb1": {"Vzz_1e21_V_per_m2": 3.05, "asymmetry": 0.0, "Vzz_axis": "along c", "isotope": "93Nb", "quadrupole_coupling_size_MHz": 23.6, "highest_NQR_line_MHz": 3.93}, "Nb2": {"Vzz_1e21_V_per_m2": -0.56, "asymmetry": 0.85, "Vzz_axis": "at right angles to c", "isotope": "93Nb", "quadrupole_coupling_size_MHz": 4.34, "highest_NQR_line_MHz": 0.679}}}, "structure": {"cell": {"a": 4.713, "c": 13.73}, "sites": [["Hf", "4e", 0, 0, 0.2481], ["Ta", "2a", 0, 0, 0], ["Nb", "2b", 0, 0, 0.5], ["Nb", "8g", 0, 0.5, 0.1143]], "relaxed_in": "r²SCAN", "starting_structure": "a calculated one from the Alexandria database"}, "ground_state": {"method": "r²SCAN", "program": "dft", "energy_above_hull_meV_per_atom": 57, "magnetic_order": "none"}, "notes_on_the_results": {"notes": ["At Nb2, a coarser mesh of k-points changes the gradient by 16%.", "By Löwdin's projections, Nb1's d orbitals hold 4.41 electrons, and dxy + dx²−y² − (dxz + dyz)/2 − dz² is +0.04, with z along the axis of Vzz; Nb2's d orbitals hold 4.40 electrons, and dxy + dx²−y² − (dxz + dyz)/2 − dz² is −0.02, with z along the axis of Vzz. These counts move charge from anions to cations, so they compare only between sites with like neighbours, and to about 0.03 electron. A positive imbalance makes Vzz more positive, but uneven p orbitals, which aren't counted, often outweigh it.", "At Hf and Ta, a coarser mesh of k-points may change the gradient by up to a quarter, or by 0.04 × 10²¹ V/m² where it is small.", "Where the asymmetry is near 1, Vzz's sign and axis say little."]}, "run_times": {"this_property": ["r²SCAN single point with electric field gradients (8 atoms, 2,700 k-points): 15 s on 16 vCPUs (AMD EPYC).", "r²SCAN single point with electric field gradients (8 atoms, 1,200 k-points): 27 s on 4 vCPUs (AMD EPYC).", "r²SCAN single point (8 atoms, 576 k-points): 23 s on 4 vCPUs (AMD EPYC).", "Together these used 7.3 vCPU-minutes."]}}